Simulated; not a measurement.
{"series": "Binding of L, with a charge of −2, to give Ce(IV) with 1 × L, at a net charge of +2", "what_changes": "the ligand L", "about": "These values are gathered from the members' own records, and the series may have further members that aren't given here. A pair of members is compared in the methods that have both. The methods disagree on it if two put it in opposite orders, each by more than any stated margin, and it's otherwise too close to tell if one is within that margin. Signs are counted likewise. A percentage is null where the mean size is within the margin. Agreement between methods doesn't show that they're right.", "quantities": [{"quantity": "log₁₀ K of binding, with 12 outer waters", "methods_and_checks": ["Single points in def2-TZVPD and SMD water, with any CCSD(T) in a local approximation (DLPNO) and near its basis limit, on B3LYP-D4's structures and vibrations of the lowest forms that a learned potential proposed, at 25 °C. Any CCSD(T) has ωB97M-V's outer waters. All methods share their arrangements, which scatter by about 6 kJ/mol a solute, so small differences between members may be chance. Against 553 binding constants that were measured, or follow from measured constants, ωB97M-V's values with 12 outer waters were 2.5 powers of ten off on average (50% of their mean size), with a mean error of +1.8. The other methods' average misses were: PBE0-D3(BJ) 3.3, r²SCAN-D4 2.9, CCSD(T) 2.5 (on 131). Between like-charged cases that differ only in the ion or the ligand, the 2741 changes were off by 67% of their measured mean size, and 92% of the 1754 of a power of ten or more had the right sign. Within one oxidation state, the 2708 changes were off by 67% of their measured mean size, and 92% of the 1736 of a power of ten or more had the right sign. The check of ωB97M-V, whose marks were 2 powers of ten, 50% and 85%, was missed."], "members": [{"member": "1-hydroxyethane-1,1-diphosphonate, as C₂H₆O₇P₂²⁻", "note": "[Ce(H₂O)₉]⁴⁺ + C₂H₆O₇P₂²⁻ ⇌ [Ce(C₂H₆O₇P₂)(H₂O)₇]²⁺ + 2 H₂O.", "ωB97M-V": 12.3, "PBE0-D3(BJ)": 15.1, "r²SCAN-D4": 13.8}, {"member": "L-tartrate, as C₄H₄O₆²⁻", "note": "[Ce(H₂O)₉]⁴⁺ + C₄H₄O₆²⁻ ⇌ [Ce(C₄H₄O₆)(H₂O)₆]²⁺ + 3 H₂O.", "ωB97M-V": 9.7, "PBE0-D3(BJ)": 16.3, "r²SCAN-D4": 13.9}, {"member": "malonate, as C₃H₂O₄²⁻", "note": "[Ce(H₂O)₉]⁴⁺ + C₃H₂O₄²⁻ ⇌ [Ce(C₃H₃O₄)(OH)(H₂O)₆]²⁺ + 2 H₂O.", "ωB97M-V": 9.4, "PBE0-D3(BJ)": 13.4, "r²SCAN-D4": 10.4}, {"member": "oxalate, as C₂O₄²⁻", "note": "[Ce(H₂O)₉]⁴⁺ + C₂O₄²⁻ ⇌ [Ce(C₂O₄)(H₂O)₆]²⁺ + 3 H₂O.", "ωB97M-V": 12.6, "PBE0-D3(BJ)": 17.4, "r²SCAN-D4": 15.7}, {"member": "phosphate, as HPO₄²⁻", "note": "[Ce(H₂O)₉]⁴⁺ + HPO₄²⁻ ⇌ [Ce(H₂PO₄)(OH)(H₂O)₆]²⁺ + 2 H₂O.", "ωB97M-V": 9.1, "PBE0-D3(BJ)": 12.4, "r²SCAN-D4": 8.9}, {"member": "sulfate, as SO₄²⁻", "note": "[Ce(H₂O)₉]⁴⁺ + SO₄²⁻ ⇌ [Ce(SO₄)(H₂O)₇]²⁺ + 2 H₂O.", "ωB97M-V": 5.7, "PBE0-D3(BJ)": 9.9, "r²SCAN-D4": 8.8}], "agreement": {"margin": 0.5, "all methods": {"on_each_member's_sign": {"agree": 6, "disagree": 0}, "on_each_pair's_order": {"agree": 10, "disagree": 1, "too_close_to_tell": 4}}, "PBE0-D3(BJ) against ωB97M-V": {"on_each_member's_sign": {"agree": 6, "disagree": 0}, "on_each_pair's_order": {"agree": 11, "disagree": 1, "too_close_to_tell": 3}, "mean_difference": 4.28, "mean_absolute_difference_as_percent_of_the_mean_size": 43.7, "mean_absolute_difference_in_changes_between_members_as_percent_of_their_mean_size": 53.4}, "r²SCAN-D4 against ωB97M-V": {"on_each_member's_sign": {"agree": 6, "disagree": 0}, "on_each_pair's_order": {"agree": 10, "disagree": 0, "too_close_to_tell": 5}, "mean_difference": 2.12, "mean_absolute_difference_as_percent_of_the_mean_size": 22.3, "mean_absolute_difference_in_changes_between_members_as_percent_of_their_mean_size": 67.3}}}, {"quantity": "log₁₀ K of binding, with no outer waters", "methods_and_checks": ["Single points in def2-TZVPD and SMD water, with any CCSD(T) in a local approximation (DLPNO) and near its basis limit, on B3LYP-D4's structures and vibrations of the lowest forms that a learned potential proposed, at 25 °C. Each species' form was chosen by ωB97M-V, allowing for outer waters, and so needn't be its lowest without them, or in another method. Against 553 binding constants that were measured, or follow from measured constants, ωB97M-V's values with no outer waters were 9.3 powers of ten off on average (185% of their mean size), with a mean error of +9.3. The other methods' average misses were: PBE0-D3(BJ) 10.0, r²SCAN-D4 10.1, LC-ωPBE-D3(BJ) 10.4, CCSD(T) 9.1 (on 188). Between like-charged cases that differ only in the ion or the ligand, the 2741 changes were off by 121% of their measured mean size, and 93% of the 1754 of a power of ten or more had the right sign. Within one oxidation state, the 2708 changes were off by 120% of their measured mean size, and 93% of the 1736 of a power of ten or more had the right sign. The check of ωB97M-V, whose marks were 2 powers of ten, 50% and 85%, was missed."], "members": [{"member": "1-hydroxyethane-1,1-diphosphonate, as C₂H₆O₇P₂²⁻", "note": "[Ce(H₂O)₉]⁴⁺ + C₂H₆O₇P₂²⁻ ⇌ [Ce(C₂H₆O₇P₂)(H₂O)₇]²⁺ + 2 H₂O.", "ωB97M-V": 28.3, "PBE0-D3(BJ)": 30.4, "r²SCAN-D4": 29.2, "LC-ωPBE-D3(BJ)": 30.2}, {"member": "L-tartrate, as C₄H₄O₆²⁻", "note": "[Ce(H₂O)₉]⁴⁺ + C₄H₄O₆²⁻ ⇌ [Ce(C₄H₄O₆)(H₂O)₆]²⁺ + 3 H₂O.", "ωB97M-V": 24.6, "PBE0-D3(BJ)": 27.2, "r²SCAN-D4": 25.9, "LC-ωPBE-D3(BJ)": 27.5}, {"member": "malonate, as C₃H₂O₄²⁻", "note": "[Ce(H₂O)₉]⁴⁺ + C₃H₂O₄²⁻ ⇌ [Ce(C₃H₃O₄)(OH)(H₂O)₆]²⁺ + 2 H₂O.", "ωB97M-V": 27.9, "PBE0-D3(BJ)": 30.2, "r²SCAN-D4": 29.0, "LC-ωPBE-D3(BJ)": 30.3}, {"member": "oxalate, as C₂O₄²⁻", "note": "[Ce(H₂O)₉]⁴⁺ + C₂O₄²⁻ ⇌ [Ce(C₂O₄)(H₂O)₆]²⁺ + 3 H₂O.", "ωB97M-V": 26.8, "PBE0-D3(BJ)": 29.1, "r²SCAN-D4": 28.8, "LC-ωPBE-D3(BJ)": 29.0}, {"member": "phosphate, as HPO₄²⁻", "note": "[Ce(H₂O)₉]⁴⁺ + HPO₄²⁻ ⇌ [Ce(H₂PO₄)(OH)(H₂O)₆]²⁺ + 2 H₂O.", "ωB97M-V": 30.2, "PBE0-D3(BJ)": 32.9, "r²SCAN-D4": 30.9, "LC-ωPBE-D3(BJ)": 33.1}, {"member": "sulfate, as SO₄²⁻", "note": "[Ce(H₂O)₉]⁴⁺ + SO₄²⁻ ⇌ [Ce(SO₄)(H₂O)₇]²⁺ + 2 H₂O.", "ωB97M-V": 21.2, "PBE0-D3(BJ)": 22.8, "r²SCAN-D4": 23.9, "LC-ωPBE-D3(BJ)": 22.2}], "agreement": {"margin": 0.5, "all methods": {"on_each_member's_sign": {"agree": 6, "disagree": 0}, "on_each_pair's_order": {"agree": 12, "disagree": 0, "too_close_to_tell": 3}}, "PBE0-D3(BJ) against ωB97M-V": {"on_each_member's_sign": {"agree": 6, "disagree": 0}, "on_each_pair's_order": {"agree": 14, "disagree": 0, "too_close_to_tell": 1}, "mean_difference": 2.27, "mean_absolute_difference_as_percent_of_the_mean_size": 8.6, "mean_absolute_difference_in_changes_between_members_as_percent_of_their_mean_size": 12.2}, "r²SCAN-D4 against ωB97M-V": {"on_each_member's_sign": {"agree": 6, "disagree": 0}, "on_each_pair's_order": {"agree": 12, "disagree": 0, "too_close_to_tell": 3}, "mean_difference": 1.45, "mean_absolute_difference_as_percent_of_the_mean_size": 5.5, "mean_absolute_difference_in_changes_between_members_as_percent_of_their_mean_size": 23.6}, "LC-ωPBE-D3(BJ) against ωB97M-V": {"on_each_member's_sign": {"agree": 6, "disagree": 0}, "on_each_pair's_order": {"agree": 14, "disagree": 0, "too_close_to_tell": 1}, "mean_difference": 2.22, "mean_absolute_difference_as_percent_of_the_mean_size": 8.4, "mean_absolute_difference_in_changes_between_members_as_percent_of_their_mean_size": 22.2}}}, {"quantity": "the product's shortest bond from the centre to that ligand, in Å", "methods_and_checks": ["B3LYP-D4 in C-PCM water, with no outer waters. Each species' form was chosen by ωB97M-V, allowing for outer waters, and so needn't be its lowest without them, or in another method."], "members": [{"member": "1-hydroxyethane-1,1-diphosphonate, as C₂H₆O₇P₂²⁻", "note": "In [Ce(C₂H₆O₇P₂)(H₂O)₇]²⁺.", "B3LYP-D4": 2.211}, {"member": "L-tartrate, as C₄H₄O₆²⁻", "note": "In [Ce(C₄H₄O₆)(H₂O)₆]²⁺.", "B3LYP-D4": 2.089}, {"member": "malonate, as C₃H₂O₄²⁻", "note": "In [Ce(C₃H₃O₄)(OH)(H₂O)₆]²⁺.", "B3LYP-D4": 2.288}, {"member": "oxalate, as C₂O₄²⁻", "note": "In [Ce(C₂O₄)(H₂O)₆]²⁺.", "B3LYP-D4": 2.251}, {"member": "phosphate, as HPO₄²⁻", "note": "In [Ce(H₂PO₄)(OH)(H₂O)₆]²⁺.", "B3LYP-D4": 2.25}, {"member": "sulfate, as SO₄²⁻", "note": "In [Ce(SO₄)(H₂O)₇]²⁺.", "B3LYP-D4": 2.323}]}]}